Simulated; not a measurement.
{"formula": "C4H12AuN", "space_group": "P4/nmm", "property": "band gap", "method": {"name": "HSE06, without phonons or spin–orbit coupling, but for the values that name the coupling", "program": "dft", "known_error": ""}, "notes": ["The change that spin–orbit coupling makes to the gap is from HSE06 made self-consistent with it."], "values": {"band_gap_eV": 3.82, "gap_type": "indirect", "valence_top_at": "Z", "conduction_bottom_at": "M", "least_direct_gap_eV": 3.88, "least_direct_gap_at": "M", "band_gap_with_spin_orbit_eV": 3.76, "gap_type_with_spin_orbit": "direct, or nearly so", "least_direct_gap_with_spin_orbit_eV": 3.76}, "structure": {"origin_choice": 2, "cell": {"a": 7.489, "c": 5.351}, "sites": [["N", "2a", 0.75, 0.25, 0], ["H", "8i", 0.25, 0.0297, 0.0411], ["H", "16k", 0.0918, 0.63, 0.7223], ["Au", "2c", 0.25, 0.25, 0.638], ["C", "8i", 0.25, 0.5879, 0.1623]], "relaxed_in": "r²SCAN+rVV10", "starting_structure": "a measured one from the Crystallography Open Database"}, "ground_state": {"method": "r²SCAN+rVV10", "program": "dft", "energy_above_hull_meV_per_atom": 198, "band_gap_eV": 3.49, "band_gap_with_spin_orbit_eV": 3.39, "magnetic_order": "none"}, "run_times": {"this_property": ["HSE06 single point with band energies, 2 runs (36 atoms, bands at 2 k-points): 9 s (3×3×3 k-mesh) and 22 s (16 k-points) on 16 vCPUs.", "HSE06+SOC single point with band energies (36 atoms, 3×3×3 k-mesh, bands at 2 k-points): 57 s on 16 vCPUs (AMD EPYC).", "Together these used 23 vCPU-minutes."]}}